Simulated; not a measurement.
{"formula": "SrBi2SnO6", "space_group": "R3", "property": "Raman spectrum", "method": {"name": "harmonic modes at Γ, from force constants, Born charges and Raman tensors by perturbation theory in r²SCAN, with Placzek's formula for a powder's areas at 532 nm and 300 K, off resonance", "program": "The DFT code, with our own scripts for the modes, their symmetries and their areas", "known_error": "In our tests on 40 insulators, half of 110 measured Raman lines were met within 1.4%, and nine in ten within 7%; the line of largest area was the one that is measured strongest in 8 of 10 crystals (whose spectra we took from memory), and no efficiency was set against a measured one."}, "notes": ["Strongest means of largest area. Widths aren't calculated, and a narrow line may stand taller.", "Only a few kinds of bond are examined in naming a mode's motion, so it may also stretch others.", "Polar modes are given at their transverse frequencies, with only the Raman area that is scattered within about 15 cm⁻¹ of those. Their longitudinal and oblique waves scatter at other frequencies, and are left out of the lines, the total and the shares.", "The vibrations are calculated without spin–orbit coupling, which can shift them with such heavy atoms.", "Stability away from Γ wasn't calculated.", "The remaining notes are on the crystal's structure and ground state.", "With spin–orbit coupling a gap in r²SCAN is usually too narrow, so it needn't be nearer the real one than the gap without."], "caution": "The crystal's structure or ground state is in some doubt; see the notes after the results.", "values": {"lines_allowed_by_symmetry": 18, "strongest_line_cm-1": 73, "strongest_line_percent_of_area": 34, "strongest_line_efficiency_1e-9_per_cm_per_sr": 1200, "total_efficiency_1e-9_per_cm_per_sr": 3500, "lines": [{"frequency_cm-1": 73, "symmetry": "E", "area_percent_of_strongest": 100, "kinetic_energy_and_motion": "Bi 77%"}, {"frequency_cm-1": 100, "symmetry": "A", "area_percent_of_strongest": 1, "kinetic_energy_and_motion": "Bi 73%"}, {"frequency_cm-1": 129, "symmetry": "E", "area_percent_of_strongest": 34, "kinetic_energy_and_motion": "Bi 51%, Sn 18%, O 16%"}, {"frequency_cm-1": 132, "symmetry": "A", "area_percent_of_strongest": 62, "kinetic_energy_and_motion": "Bi 33%, Sr 30%, O 22%"}, {"frequency_cm-1": 173, "symmetry": "A", "area_percent_of_strongest": 23, "kinetic_energy_and_motion": "Sr 43%, O 37%"}, {"frequency_cm-1": 178, "symmetry": "E", "area_percent_of_strongest": 9, "kinetic_energy_and_motion": "Sr 65%, O 18%"}, {"frequency_cm-1": 226, "symmetry": "A", "area_percent_of_strongest": 2, "kinetic_energy_and_motion": "O 64%, Sn 20%"}, {"frequency_cm-1": 234, "symmetry": "E", "area_percent_of_strongest": 6, "kinetic_energy_and_motion": "O 86%"}, {"frequency_cm-1": 263, "symmetry": "A", "area_percent_of_strongest": 3, "kinetic_energy_and_motion": "O 94%"}, {"frequency_cm-1": 270, "symmetry": "E", "area_percent_of_strongest": 20, "kinetic_energy_and_motion": "O 74%, Sn 23%"}, {"frequency_cm-1": 308, "symmetry": "E", "area_percent_of_strongest": 5, "kinetic_energy_and_motion": "O 94%"}, {"frequency_cm-1": 308, "symmetry": "A", "area_percent_of_strongest": 6, "kinetic_energy_and_motion": "O 70%, Sn 26%"}, {"frequency_cm-1": 376, "symmetry": "E", "area_percent_of_strongest": 7, "kinetic_energy_and_motion": "O 98%"}, {"frequency_cm-1": 434, "symmetry": "E", "area_percent_of_strongest": 2, "kinetic_energy_and_motion": "O 97%; stretches Sn–O"}, {"frequency_cm-1": 463, "symmetry": "A", "area_percent_of_strongest": 1, "kinetic_energy_and_motion": "O 97%"}, {"frequency_cm-1": 503, "symmetry": "E", "area_percent_of_strongest": 3, "kinetic_energy_and_motion": "O 94%; stretches Sn–O"}, {"frequency_cm-1": 537, "symmetry": "A", "area_percent_of_strongest": 2, "kinetic_energy_and_motion": "O 98%"}, {"frequency_cm-1": 592, "symmetry": "A", "area_percent_of_strongest": 5, "kinetic_energy_and_motion": "O 100%; stretches Sn–O"}], "optical_modes_by_where_symmetry_allows_them": {"Raman and infrared": "9A + 9E"}, "mean_electronic_permittivity": 5.08}, "structure": {"cell": {"a": 6.002, "c": 15.032}, "sites": [["Sr", "3a", 0, 0, 0], ["Bi", "3a", 0, 0, 0.2215], ["Bi", "3a", 0, 0, 0.7227], ["Sn", "3a", 0, 0, 0.5153], ["O", "9b", 0.0041, 0.4045, 0.7881], ["O", "9b", 0.0768, 0.6665, 0.281]], "relaxed_in": "r²SCAN", "starting_structure": "a calculated one from the Alexandria database"}, "ground_state": {"method": "r²SCAN", "program": "dft", "energy_above_hull_meV_per_atom": 87, "magnetic_order": "none"}, "notes_on_the_results": {"notes": ["For the three strongest lines, the sites with at least 15% of the kinetic energy are: Bi2 (45%) and Bi1 (32%) in the E line at 73 cm⁻¹; Sr (30%), Bi1 (18%) and Bi2 (16%) in the A line at 132 cm⁻¹; Bi1 (34%), Sn (18%), Bi2 (17%) and Sr (15%) in the E line at 129 cm⁻¹. An element's sites are numbered in the structure's order.", "The remaining notes are on the crystal's structure and ground state.", "In a separate calculation of its elastic constants at 0 K, a strain lowered the structure's energy, so it came out mechanically unstable. These values are for it undistorted.", "Without spin–orbit coupling, a wide gap in r²SCAN of an oxide of Bi is typically within about 10% of the measured edge of absorption."]}, "run_times": {"this_property": ["r²SCAN DFPT Γ-point phonons, permittivity and Born charges with their ground state (10 atoms, 4×4×4 k-mesh, further k-points of its own for the field's response): 18 s on 16 vCPUs (AMD EPYC).", "r²SCAN DFPT Raman tensors and χ⁽²⁾ with their ground state (10 atoms, 3×3×3 k-mesh, further k-points of its own for the field's response): 33 s on 16 vCPUs (AMD EPYC).", "Together these used 14 vCPU-minutes."]}}